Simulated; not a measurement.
{"formula": "C32H16GeI2N8", "space_group": "P-1", "property": "Bader charges", "method": {"name": "r²SCAN+rVV10, with Bader's analysis of the density", "program": "our DFT code", "known_error": "In our tests on over 100 crystals, our DFT code's and VASP's mean charges of an element differed by 0.01 e in the median, and by about 0.3 e at most, in perchlorates, where our DFT code's match a calculation with all the electrons."}, "notes": ["Sites are numbered by element in the order of the structure's list, and are given only where an element's atoms differ by 0.05 e or more.", "A Bader charge is not an oxidation state: in a salt it's usually smaller, and in an alloy it also counts how the atoms share the space.", "Our own script averages the atoms' charges, and gives any maximum of the density on a bond between two like atoms of a non-metal or metalloid to those atoms.", "The values leave out spin–orbit coupling."], "caution": "The crystal's structure or ground state is in some doubt; see the notes after the results.", "structure": {"cell": {"a": 7.377, "b": 8.567, "c": 11.4, "alpha": 72.72, "beta": 77.59, "gamma": 86.34}, "sites": [["Ge", "1a", 0, 0, 0], ["C", "2i", 0.0033, 0.2176, 0.1613], ["C", "2i", 0.0267, 0.67, 0.6481], ["C", "2i", 0.061, 0.7785, 0.7105], ["C", "2i", 0.1055, 0.7063, 0.5208], ["C", "2i", 0.1736, 0.9166, 0.6481], ["C", "2i", 0.1786, 0.0021, 0.7391], ["C", "2i", 0.1891, 0.3136, 0.9633], ["C", "2i", 0.2175, 0.845, 0.4583], ["C", "2i", 0.254, 0.9515, 0.5212], ["C", "2i", 0.2626, 0.2237, 0.7929], ["C", "2i", 0.3155, 0.4315, 0.8693], ["C", "2i", 0.3614, 0.3747, 0.7634], ["C", "2i", 0.3934, 0.574, 0.8711], ["C", "2i", 0.4374, 0.399, 0.3425], ["C", "2i", 0.4868, 0.4572, 0.6569], ["C", "2i", 0.4832, 0.3416, 0.2365], ["N", "2i", 0.0717, 0.9177, 0.8525], ["N", "2i", 0.1184, 0.3259, 0.0764], ["N", "2i", 0.1617, 0.19, 0.9141], ["N", "2i", 0.2698, 0.1397, 0.7122], ["H", "2i", 0.0588, 0.4375, 0.3024], ["H", "2i", 0.0814, 0.6267, 0.4673], ["H", "2i", 0.2761, 0.8683, 0.3589], ["H", "2i", 0.3417, 0.0578, 0.4738], ["H", "2i", 0.3397, 0.3312, 0.4249], ["H", "2i", 0.3594, 0.6173, 0.9533], ["H", "2i", 0.4195, 0.2303, 0.2377], ["H", "2i", 0.4746, 0.5921, 0.422], ["I", "2i", 0.2767, 0.8341, 0.1047]], "relaxed_in": "r²SCAN+rVV10", "starting_structure": "a measured one from the Crystallography Open Database"}, "values": {"mean_charges_e": {"Ge": 2.0, "C": 0.27, "N": -1.35, "H": 0.07, "I": -0.46}, "charges_of_unlike_sites_e": {"C1": 1.12, "C2": -0.01, "C3": -0.01, "C4": -0.03, "C5": -0.01, "C6": 1.12, "C7": 1.12, "C8": -0.03, "C9": 0.0, "C10": 1.12, "C11": -0.01, "C12": -0.02, "C13": 0.0, "C14": -0.03, "C15": -0.01, "C16": -0.02, "H1": 0.09, "H2": 0.05, "H3": 0.08, "H4": 0.07, "H5": 0.06, "H6": 0.11, "H7": 0.06, "H8": 0.08}, "mean_basin_volumes_Å3": {"Ge": 8.6, "C": 10.0, "N": 15.0, "H": 7.0, "I": 50.3}}, "ground_state": {"method": "r²SCAN+rVV10", "program": "our DFT code", "energy_above_hull_meV_per_atom": 220, "magnetic_order": "none"}, "notes_on_the_results": {"notes": ["The remaining notes are on the crystal's structure and ground state.", "In our tests on crystals of molecules, so narrow a gap in r²SCAN+rVV10 was typically 25 to 40% narrower than HSE06's, which may itself be too narrow."]}, "run_times": {"this_property": ["Our DFT code, r²SCAN+rVV10 single point with Bader charges (59 atoms, 72 k-points): 27 s on 16 vCPUs (AMD EPYC)."]}}